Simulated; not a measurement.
{"formula": "Ca2Pt8Si", "space_group": "Amm2", "property": "band gap", "method": {"name": "HSE06, without phonons or spin–orbit coupling", "program": "dft", "known_error": "In our tests HSE06 closed several narrow gaps, of up to 0.3 eV, and an optical one of 0.75 eV. A zero can also be false where the real crystal has a lower symmetry."}, "structure": {"cell": {"a": 4.231, "b": 17.446, "c": 5.41}, "sites": [["Ca", "4d", 0, 0.1209, 0], ["Pt", "2a", 0, 0, 0.4911], ["Pt", "2b", 0.5, 0, 0.8518], ["Pt", "4d", 0, 0.2008, 0.503], ["Pt", "4e", 0.5, 0.1106, 0.4983], ["Pt", "4e", 0.5, 0.2495, 0.2523], ["Si", "2b", 0.5, 0, 0.2635]], "relaxed_in": "r²SCAN", "starting_structure": "a calculated one, made by putting other elements into a structure from the Materials Project or the Crystallography Open Database and relaxing it with the learned potential PET-OMat"}, "values": {"band_gap_eV": 0.0, "band_gap_with_spin_orbit_eV": null}, "ground_state": {"method": "r²SCAN", "program": "dft", "energy_above_hull_meV_per_atom": 32, "band_gap_eV": 0.0, "band_gap_with_spin_orbit_eV": 0.0, "magnetic_order": "none"}, "notes_on_the_results": {"notes": ["HSE06 with spin–orbit coupling wasn't run, since so plain a metal would have no gap with it either."]}, "run_times": {"this_property": ["HSE06 single point with band energies (11 atoms, 105 k-points, bands at 13 k-points): 74 s on 16 vCPUs (AMD EPYC)."]}}